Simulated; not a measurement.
{"formula": "PbS", "space_group": "Fm-3m", "property": "the elastic constants, and the bulk, shear and Young's moduli", "method": {"name": "small strains, starting from the crystal as relaxed in LDA", "program": "our DFT code", "run_in": "LDA", "as_run": ["Our DFT code strained the relaxed crystal, in LDA."], "in_general": "The cell is strained slightly along each independent direction, its atoms are relaxed, and the elastic constants are read from the stresses, in the ground state's own method and magnetic order. The moduli are Hill's means for a dense polycrystal at 0 K. They say how a perfect crystal gives at first, and nothing of when it yields or breaks. Our DFT code, VASP or ABINIT gives the forces and stresses, and our own scripts fit the constants to them. Outside our DFT code they also relax the atoms, and they correct VASP's stress for its cutoff."}, "notes": ["Our DFT code strained the relaxed crystal, in LDA."], "caution": "Some of these results are doubtful; see the notes after them.", "values": {"bulk_modulus_in_GPa": 64, "shear_modulus_in_GPa": 33, "Young's_modulus_in_GPa": 85}, "structure": {"cell": {"a": 5.843}, "sites": [["Pb", "4a", 0, 0, 0], ["S", "4b", 0.5, 0.5, 0.5]], "relaxed_in": "LDA", "starting_structure": "a measured one from the Crystallography Open Database"}, "notes_on_the_results": {"notes": ["Elastic constants in GPa (atoms relaxed under strains of about 1%): C₁₁ = 163, C₁₂ = 15.1, C₄₄ = 18.3.", "A polycrystal, by Hill's mean: bulk modulus 64.3 GPa, shear modulus 33.3 GPa, Young's modulus 85.2 GPa, Poisson's ratio 0.28. The crystal is so anisotropic that the mean is only a rough guide, since Reuss's and Voigt's bounds put the shear modulus between 26.2 and 40.4 GPa."]}, "run_times": {"this_calculation": ["Our DFT code, LDA relaxation in a fixed cell for the elastic constants, 2 runs (2 atoms, 1,024 k-points, 1 step): 3 s each on 4 vCPUs (Intel Xeon)."]}}